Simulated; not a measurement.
{"formula": "Zr2Ir3PtSi4", "space_group": "P-4m2", "property": "Bader charges", "method": {"name": "r²SCAN, with Bader's analysis of the density", "program": "our DFT code", "known_error": "In our tests on over 100 crystals, our DFT code's and VASP's mean charges of an element differed by 0.01 e in the median, and by about 0.3 e at most, in perchlorates, where our DFT code's match a calculation with all the electrons."}, "notes": ["Sites are numbered by element in the order of the structure's list, and are given only where an element's atoms differ by 0.05 e or more.", "A Bader charge is not an oxidation state: in a salt it's usually smaller, and in an alloy it also counts how the atoms share the space.", "Our own script averages the atoms' charges, and gives any maximum of the density on a bond between two like atoms of a non-metal or metalloid to those atoms.", "Electrons between the atoms, as in an electride, count as an atom's unless the density has a maximum there.", "The values leave out spin–orbit coupling."], "values": {"mean_charges_e": {"Zr": 1.78, "Ir": -2.51, "Pt": -1.44, "Si": 1.35}, "charges_of_unlike_sites_e": {"Ir1": -1.49, "Ir2": -3.01, "Si1": 1.54, "Si2": 1.53, "Si3": 1.16}, "mean_basin_volumes_Å3": {"Zr": 14.1, "Ir": 24.0, "Pt": 20.3, "Si": 9.3}}, "structure": {"cell": {"a": 3.967, "c": 10.028}, "sites": [["Zr", "2g", 0, 0.5, 0.2476], ["Ir", "1a", 0, 0, 0], ["Ir", "2g", 0, 0.5, 0.63], ["Pt", "1b", 0.5, 0.5, 0], ["Si", "1c", 0.5, 0.5, 0.5], ["Si", "1d", 0, 0, 0.5], ["Si", "2g", 0, 0.5, 0.8588]], "relaxed_in": "r²SCAN", "starting_structure": "a calculated one from the Alexandria database"}, "ground_state": {"method": "r²SCAN", "program": "our DFT code", "energy_above_hull_meV_per_atom": 46, "magnetic_order": "none"}, "run_times": {"this_property": ["Our DFT code, r²SCAN single point with Bader charges (10 atoms, 588 k-points): 39 s on 4 vCPUs (AMD EPYC)."]}}